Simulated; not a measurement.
{"formula": "BiAlO3", "space_group": "R3c", "property": "point defect", "of": {"defect": "Cl on O's site"}, "method": {"name": "HSE06 supercell at one k-point, with the atoms held where r²SCAN left them after a search in PBEsol, and corrected for its size", "program": "VASP 6.6.1, with our DFT code for the band gap and the permittivities, and pydefect 0.10.1 for the correction", "known_error": "Twenty donors' levels were 0.13 eV from measured ones on average, but the eight deeper than 0.1 eV were 0.3 off and the worst 1.2."}, "notes": ["Charges from +1 to −1 were calculated, in a supercell of 80 atoms whose images lie 10.7 Å apart. There, at one mean-value k-point, away from Γ, VASP relaxed nine defect structures with PBEsol, and then, with r²SCAN, the best at each charge that the defect held. A relaxation stops, often at its first step in the second functional, once it is predicted to gain under 4 meV more in the first or 8 meV in the second, and that gain is counted. One that runs out of steps may have up to 50 meV left. The size correction (after Kumagai and Oba) uses a static permittivity of 30 to 56 by axis.", "Only the nearest neighbours are listed, so longer bonds may be left out.", "A shallow level's depth isn't the hybrid's own, since the model takes its mass and permittivity from the study in r²SCAN. In such a compound of Bi, HSE06's gap may be too wide as well as too narrow, and the levels' depths err with it.", "The remaining notes are on the crystal's structure and ground state.", "The measured crystal that matches it was made under high pressure, and may be only metastable at normal pressure.", "A real form can lie above another if it is made at high pressure or temperature. DFT can also misrank two forms, as r²SCAN puts rutile above anatase, and hcp Co above bcc.", "With spin–orbit coupling a gap in r²SCAN is usually too narrow, so it needn't be nearer the real one than the gap without."], "caution": "The crystal's structure or ground state is in some doubt; see the notes after the results.", "structure": {"cell": {"a": 5.373, "c": 13.358}, "sites": [["Bi", "6a", 0, 0, 0], ["Al", "6a", 0, 0, 0.2241], ["O", "18b", 0.1352, 0.3445, 0.295]], "relaxed_in": "r²SCAN", "starting_structure": "a measured one from the Crystallography Open Database"}, "values": {"host_band_gap_eV": 4.14, "stable_charges": [1, 0], "further_charges_may_be_stable": true, "transition_levels": [{"charges": "+1/0", "above_valence_band_eV": 4.14, "below_conduction_band_eV": 0.0, "kind": "shallow donor"}]}, "ground_state": {"method": "r²SCAN", "program": "our DFT code", "energy_above_hull_meV_per_atom": 53, "magnetic_order": "none"}, "notes_on_the_results": {"notes": ["VASP then ran HSE06 on two of the defect's structures and on the perfect cell, with the atoms held. Those are the states that were stable in r²SCAN or might become so, and the hybrid hasn't tested any other charge. The valence-band top is the perfect cell's highest level, moved by r²SCAN's step from its k-point to the true top, and the gap of 4.1 eV is HSE06's by our DFT code. These values leave out spin–orbit coupling, which narrows the ground state's gap by 0.43 eV.", "As the Fermi level rises through the gap, the defect's charge goes from +1 to 0. (+1/0) is shallow: no deeper state of its electron was found, and a hydrogen-like model with a calculated band mass of 0.38 free-electron masses binds it by under 0.01 eV. No negative state was found to be stable in the gap (but no starting structure put a second electron into the first one's distortion).", "Counting from the valence-band top, the study from r²SCAN's energies, in the same gap, has (+1/0) at 4.13 eV. That study's energy at a charge of 0 isn't plain r²SCAN's, whose self-interaction tends to spread a carrier. The trapped electron's energy is taken from its orbital, as calculated in the same structure without that carrier.", "At a charge of +1, it has 2 Al at 2.19 to 2.29 Å and 2 Bi at 2.72 to 2.77 Å, where O had 2 Al at 1.87 to 1.98 Å and 2 Bi at 2.29 to 2.54 Å.", "The remaining notes are on the crystal's structure and ground state.", "Another structure of this formula, one built by analogy with a form of BiGaO₃, in space group Pcca, lies 7 meV per atom below the crystal.", "Without spin–orbit coupling, a wide gap in r²SCAN of an oxide of Bi is typically within about 10% of the measured edge of absorption."]}, "run_times": {"this_property": ["Our DFT code, r²SCAN single point (10 atoms, 108 k-points): 6 s on 4 vCPUs (AMD EPYC).", "Our DFT code, HSE06 single point with band energies (10 atoms, 4×4×4 k-mesh, bands at 1 k-point): 13 s on 16 vCPUs (AMD EPYC).", "Our DFT code, r²SCAN single point with band energies (10 atoms, 196 k-points, bands at 4 k-points): 8 s on 4 vCPUs (AMD EPYC).", "Our DFT code, r²SCAN DFPT Γ-point phonons, permittivity and Born charges with their ground state (10 atoms, 108 k-points, further k-points of its own for the field's response): 13 s on 16 vCPUs (AMD EPYC).", "pydefect, finite-size charge corrections, 16 runs: 2 to 3 s each on 4 vCPUs, summing to 39 s.", "Its runs, timed or not, include those on the perfect crystal, and the semilocal search for the defect's structures."]}}